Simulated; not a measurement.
{"formula": "TbMoO4F", "space_group": "P2_1/c", "property": "Bader charges", "method": {"name": "r²SCAN, with Bader's analysis of the density", "program": "our DFT code", "known_error": "In our tests on ten compounds of lanthanides with 4f in the core, our DFT code's charge on the lanthanide was 0.03 to 0.08 e higher than VASP's, and no other element's differed by more."}, "notes": ["Sites are numbered by element in the order of the structure's list, and are given only where an element's atoms differ by 0.05 e or more.", "A Bader charge is not an oxidation state: in a salt it's usually smaller, and in an alloy it also counts how the atoms share the space.", "Our own script averages the atoms' charges, and gives any maximum of the density on a bond between two like atoms of a non-metal or metalloid to those atoms.", "The remaining notes are on the crystal's structure and ground state.", "Tb is calculated as trivalent, with its 4f electrons held in the core, so their moment and levels are left out. Its PAW file is pslibrary's, regenerated with an added f projector that was set by agreement with VASP.", "Tb's filled 4f level can really lie above the anions' bands, and narrow the gap greatly.", "The gap in r²SCAN is usually too narrow, unless a real 4f level lies inside it."], "values": {"mean_charges_e": {"Tb": 2.33, "Mo": 2.77, "O": -1.08, "F": -0.8}, "charges_of_unlike_sites_e": {"O1": -1.15, "O2": -0.98, "O3": -1.03, "O4": -1.14}, "mean_basin_volumes_Å3": {"Tb": 13.2, "Mo": 10.3, "O": 15.2, "F": 14.1}}, "structure": {"cell": {"a": 5.217, "b": 12.321, "c": 6.674, "beta": 113.07}, "sites": [["Tb", "4e", 0.1386, 0.0516, 0.3], ["Mo", "4e", 0.422, 0.1432, 0.8706], ["O", "4e", 0.1931, 0.0657, 0.9614], ["O", "4e", 0.264, 0.6535, 0.4079], ["O", "4e", 0.3079, 0.2242, 0.2935], ["O", "4e", 0.495, 0.0693, 0.6644], ["F", "4e", 0.0453, 0.5987, 0.9622]], "relaxed_in": "r²SCAN", "starting_structure": "a calculated one from the Materials Project"}, "ground_state": {"method": "r²SCAN", "program": "our DFT code", "energy_above_hull_meV_per_atom": 0, "magnetic_order_without_4f_moments": "none"}, "run_times": {"this_property": ["Our DFT code, r²SCAN single point with Bader charges (28 atoms, 96 k-points): 20 s on 16 vCPUs (AMD EPYC)."]}}